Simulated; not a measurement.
{"formula": "Pb5ZrTi4O15", "space_group": "Cmm2", "property": "point defect", "of": {"defect": "Pb vacancy", "site": ["Pb", "2a", 0, 0, 0]}, "method": {"name": "r²SCAN supercell at one k-point, searched from several starting structures in PBEsol, corrected for its size, and set against HSE06's band edges", "program": "VASP 6.6.1, with our DFT code for the band edges and the permittivity, and pydefect 0.10.1 for the correction"}, "notes": ["At a charge of 0 or above, the vacancy's holes can bond the anions around it in many ways. So further starting structures brought those anions together, or moved one towards the empty site. The most promising new structures, if any, were also relaxed in r²SCAN, and count where it finds them clearly lower. A still lower one isn't ruled out.", "The remaining notes are on the crystal's structure and ground state.", "The gap in r²SCAN is typically 20 to 30% too narrow, by our tests."], "structure": {"cell": {"a": 5.526, "b": 27.645, "c": 4.381}, "sites": [["Pb", "2a", 0, 0, 0], ["Pb", "4e", 0, 0.2004, -0.0056], ["Pb", "4e", 0, 0.3974, 0.9962], ["Zr", "2b", 0, 0.5, 0.4433], ["Ti", "4e", 0, 0.1025, 0.4478], ["Ti", "4e", 0, 0.2991, 0.4461], ["O", "2b", 0, 0.5, 0.8924], ["O", "4c", 0.25, 0.25, 0.3507], ["O", "4e", 0, 0.103, 0.8459], ["O", "4e", 0, 0.2997, 0.8443], ["O", "8f", 0.2403, 0.0529, 0.3517], ["O", "8f", 0.2484, 0.3485, 0.3477]], "relaxed_in": "r²SCAN", "starting_structure": "a calculated one from the Materials Project"}, "values": {"host_band_gap_eV": 3.21, "stable_charges": [0, -2], "transition_levels": [{"charges": "0/-2", "above_valence_band_eV": 0.12, "below_conduction_band_eV": 3.08}], "formation_energy_with_fermi_level_at_valence_band_top_eV": {"+4": 3.71, "+2": 3.63, "+1": 4.16, "0": 3.31, "-2": 3.56}, "formation_energy_with_fermi_level_in_mid_gap_eV": 0.36, "growth_for_these_energies": {"favours_the_defect": "most", "chemical_potentials_from_elements_at_0_K_eV": {"Pb": -1.4}, "in_equilibrium_with": ["the phases into which the crystal would decompose, in its place", "O₂ gas at 1000 K and 1 bar", "solid PbO from the Materials Project"]}, "opposite_growth": {"chemical_potentials_from_elements_at_0_K_eV": {"Pb": 0.0}, "in_equilibrium_with": ["the phases into which the crystal would decompose, in its place", "elemental Pb"], "adds_to_formation_energy_eV": 1.4}}, "ground_state": {"method": "r²SCAN", "program": "our DFT code", "energy_above_hull_meV_per_atom": 10, "magnetic_order": "none"}, "notes_on_the_results": {"notes": ["Charges from +4 to −2 were calculated, in a supercell of 100 atoms whose images lie 10.4 Å apart. There, at one mean-value k-point, away from Γ, VASP relaxed 39 defect structures with PBEsol, and then, with r²SCAN, the best at each charge that the defect held. A relaxation stops, often at its first step in the second functional, once it is predicted to gain under 4 meV more in the first or 8 meV in the second, and that gain is counted. One that runs out of steps may have up to 50 meV left. The size correction (after Kumagai and Oba) uses a static permittivity of 19 to 84 by axis. Of three sites it is on the one that is lowest at a charge of −2, by 0.22 and 0.29 eV in PBEsol. Its other charges were started only there, and on another site its levels may differ.", "Aligned by the mean electrostatic potential, HSE06's valence-band top lies 0.38 eV below r²SCAN's, and its conduction-band bottom 0.53 eV above r²SCAN's, whose gap is 2.29 eV with the supercell's settings. These values leave out spin–orbit coupling, which narrows the ground state's gap by 0.03 eV. Unless it is said below, a deep level stays put while those edges move, so its depth changes by that edge's shift.", "The level (0/−2) takes more than one electron at once (negative U), and there the charge −1 lies 0.11 eV higher by a hydrogen-like estimate. No positive state was found to be stable in the gap (though the crossing (+2/0) lies only 0.16 eV inside the valence band).", "At a charge of −2, its 8 nearest O (at first 2.50 to 2.93 Å away) move about 0.15 Å outwards. At a charge of 0, its 8 nearest O (at first 2.50 to 2.93 Å away) move by 0.1 to 0.7 Å outwards.", "At a charge of +2 it or the atoms near it can rearrange, but the best such structure that was found misses being stable by 0.31 eV where it comes nearest: one O atom nearby moves 1.9 Å, and then has 1 O at 1.46 Å.", "These energies put the crystal 10 meV per atom above its competing phases of other formulas, which is within the functional's error, so it is taken as level with them, which narrows the chemical potentials' range or fixes them.", "O₂ is taken as no richer than at 1000 K and 1 bar, and all else is at 0 K. With the Fermi level less than 1.43 eV below the conduction-band bottom its energy is below zero, so it would form until it had pushed the Fermi level back.", "At a charge of +4 and +1, where it isn't stable, the last carriers may be the band's own, which only so small a cell holds near the defect. The level (0/−2) lies inside r²SCAN's own valence band, and would leave the gap if it moved with that edge to HSE06's. Only the nearest neighbours are listed, so longer bonds may be left out. In such a compound of Pb and Ti, HSE06's gap may be too wide as well as too narrow, and the levels' depths err with it. The edges' error also passes into the formation energies of charged states, and of those with a shallow or localised carrier."], "on_the_method": {"known_error": "This sort of defect wasn't checked systematically, but donors' levels deeper than 0.1 eV were 0.4 eV from measured ones on average, and anion vacancies' 0.6 eV; formation energies were 0.5 eV off for Schottky and Frenkel pairs, nearly all in halides, and a like calculation of neutral oxygen vacancies was 0.8 eV off."}}, "run_times": {"this_property": ["Our DFT code, r²SCAN single point (25 atoms, 30 k-points): 22 s on 4 vCPUs (AMD EPYC).", "Our DFT code, HSE06 single point with band energies (25 atoms, 30 k-points, bands at 4 k-points): 4.1 min on 16 vCPUs (AMD EPYC).", "Our DFT code, r²SCAN single point with band energies (25 atoms, 72 k-points, bands at 4 k-points): 44 s on 4 vCPUs (AMD EPYC).", "Our DFT code, r²SCAN DFPT Γ-point phonons, permittivity and Born charges with their ground state (25 atoms, 30 k-points, further k-points of its own for the field's response): 2.4 min on 16 vCPUs (AMD EPYC).", "Our DFT code, r²SCAN DFPT Γ-point phonons with their ground state (25 atoms, 100 k-points): 3.1 min on 16 vCPUs (AMD EPYC).", "pydefect, finite-size charge corrections, 43 runs: 2 to 10 s each on 4 vCPUs (AMD EPYC), summing to 2.3 min.", "Its runs, timed or not, include those on the perfect crystal, and any on an element, but not those behind its hull of competing phases."]}}